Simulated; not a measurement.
{"formula": "Ba2AgSb", "space_group": "Fm-3m", "property": "infrared spectrum", "method": {"name": "r²SCAN+rVV10, from the harmonic vibrations at Γ and the Born charges, with the response to a field in r²SCAN", "program": "dft", "known_error": "In our tests of r²SCAN on 200 measured infrared and Raman lines of 41 crystals, half of the frequencies were within 1.6% and nine in ten within 7%, soft ones worst, but no intensity was compared with a measurement."}, "notes": ["By symmetry, the optical modes are T2g, seen in Raman spectra alone; and 2T1u, seen in infrared spectra alone.", "Only a few kinds of bond are examined in naming a mode's motion, so it may also stretch others.", "The lines are at their harmonic, transverse frequencies. Stability away from Γ wasn't calculated. Intensities are areas, averaged over directions and for a mole of the formula as it's written. A relative one has the largest as 100, and is null where symmetry forbids the line. Only the main shares of the kinetic energy are given.", "The values leave out spin–orbit coupling."], "caution": "The crystal's structure or ground state is in some doubt; see the notes after the results.", "structure": {"cell": {"a": 8.259}, "sites": [["Ba", "8c", 0.25, 0.25, 0.25], ["Ag", "4a", 0, 0, 0], ["Sb", "4b", 0.5, 0.5, 0.5]], "relaxed_in": "r²SCAN+rVV10", "starting_structure": "a calculated one from the Alexandria database"}, "values": {"infrared_active_lines": 2, "strongest_line_cm-1": 97, "its_intensity_km_per_mol": 1005, "total_intensity_km_per_mol": 1006, "highest_polar_longitudinal_frequency_cm-1": 122, "lines": [{"frequency_cm-1": 58, "symmetry": "T1u", "relative_intensity": 0, "raman_active": false, "kinetic_energy": "Ag 77%"}, {"frequency_cm-1": 86, "symmetry": "T2g", "relative_intensity": null, "raman_active": true, "kinetic_energy": "Ba 100%"}, {"frequency_cm-1": 97, "symmetry": "T1u", "relative_intensity": 100, "raman_active": false, "kinetic_energy": "Sb 63%, Ba 36%", "motion": "stretches Ba–Sb"}]}, "ground_state": {"method": "r²SCAN+rVV10", "program": "dft", "energy_above_hull_meV_per_atom": 48, "magnetic_order": "none"}, "notes_on_the_results": {"notes": ["The Born charges, as means over directions and each element's atoms, are 2.87 for Ba, −0.55 for Ag and −5.19 for Sb. A flat surface's strongest phonon polariton, at which the permittivity is −1, lies at 121 cm⁻¹.", "The remaining notes are on the crystal's structure and ground state.", "In r²SCAN+rVV10, a gap as narrow as this crystal's is often half the real one, or less."]}, "run_times": {"this_property": ["r²SCAN+rVV10 finite-difference Γ-point phonons with their ground state (4 atoms, 6×6×6 k-mesh): 13 s on 16 vCPUs (Intel Xeon).", "r²SCAN DFPT permittivity and Born charges with their ground state (4 atoms, 6×6×6 k-mesh, 9×9×9 k-mesh for the density and further k-points of its own for the field's response): 97 s on 4 vCPUs (Intel Xeon).", "Together these used 9.9 vCPU-minutes."]}}